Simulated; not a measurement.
{"formula": "AgAlSe2", "space_group": "P-4m2", "property": "dielectric response", "method": {"name": "r²SCAN perturbation theory for the field, and r²SCAN+rVV10 finite displacements for the vibrations, at 0 K", "program": "dft", "known_error": "In our tests against measurements, in r²SCAN, electronic permittivities over 5, in transition metals' compounds, were typically 16% too high (12 crystals), and static ones under 20 in those compounds were 13% off (10, mostly measured at room temperature)."}, "notes": ["In our tests on crystals that have gaps under 1.5 eV and no Pb or Bi, the electronic permittivity was up to 40% off.", "The indices and the reflectance, at normal incidence, hold well below the gap and above the vibrations, and the polarisability is by Clausius and Mossotti's relation. A single permittivity is a mean over directions, and the single index and the reflectance follow from the mean electronic permittivity. The principal indices are listed lowest first, and the birefringence is their spread.", "Tensors have x along a and y in the plane of a and b, and a Born tensor is that of the atom at its site's listed position, with a row for each direction of the field.", "The listed frequencies are harmonic, at Γ and transverse, with each degenerate set given once. Stability away from Γ wasn't calculated.", "The static permittivity is for a cell that keeps its shape, so it leaves out any part from a piezoelectric strain.", "The remaining notes are on the crystal's structure and ground state.", "r²SCAN+rVV10 puts Cu's and Ag's filled d levels too high, so such a compound's gap is typically 0.6 to 1.1 eV too narrow, and can close."], "caution": "Some of these results are doubtful; see the notes after them.", "values": {"static_permittivity": 8.27, "electronic_permittivity": 6.13, "ionic_permittivity": 2.14, "refractive_index": 2.48, "principal_refractive_indices": [2.439, 2.439, 2.549], "birefringence": 0.11, "reflectance_below_the_gap": 0.18, "electronic_polarisability_Å3_per_formula_unit": 14.6, "static_permittivity_tensor": [[8.43, 0, 0], [0, 8.43, 0], [0, 0, 7.95]], "electronic_permittivity_tensor": [[5.95, 0, 0], [0, 5.95, 0], [0, 0, 6.5]], "born_charges_e": [{"site": "Ag", "mean": 1.12, "tensor": [[1.02, 0, 0], [0, 1.02, 0], [0, 0, 1.33]]}, {"site": "Al", "mean": 2.5, "tensor": [[2.7, 0, 0], [0, 2.7, 0], [0, 0, 2.08]]}, {"site": "Se", "mean": -1.81, "tensor": [[-2.47, 0, 0], [0, -1.25, 0], [0, 0, -1.71]]}], "infrared_active_frequencies_cm-1": [46, 144, 145, 321, 399], "permittivity_that_each_adds": [0.06, 0.25, 0.45, 1.15, 0.23], "other_optical_frequencies_cm-1": [198], "highest_polar_longitudinal_frequency_cm-1": 421}, "measured": ["Measured on AgAlSe2 (chalcopyrite, I-42d): refractive index 2.47."], "structure": {"cell": {"a": 3.921, "c": 6.309}, "sites": [["Ag", "1a", 0, 0, 0], ["Al", "1c", 0.5, 0.5, 0.5], ["Se", "2g", 0, 0.5, 0.2788]], "relaxed_in": "r²SCAN+rVV10", "starting_structure": "a calculated one from the Alexandria database"}, "ground_state": {"method": "r²SCAN+rVV10", "program": "dft", "energy_above_hull_meV_per_atom": 36, "magnetic_order": "none"}, "notes_on_the_results": {"notes": ["The least direct gap is only 1.31 eV in r²SCAN+rVV10, whose gaps are usually too narrow, so the electronic permittivity and the figures that grow with it may be too large. In our tests r²SCAN's ε∞ was 7% above measurement in GaAs, but 29% in Cu₂O, whose band edge has d states.", "Of the 2.14 that the ions add to the mean permittivity, 1.15 comes from the vibration at 321 cm⁻¹ (kinetic energy 74% Al and 26% Se), 0.45 from that at 145 cm⁻¹ (76% Se and 22% Ag) and 0.25 from that at 144 cm⁻¹ (63% Ag and 33% Se). The polar vibrations' mean frequency, weighted by what each adds and taken over inverse squares, is 213 cm⁻¹. That leaves out those under 144 cm⁻¹, which together add only 0.06.", "The lowest optical vibration's kinetic energy is 44% Se, 41% Ag and 15% Al, and the highest one's 87% Al and 13% Se.", "The remaining notes are on the crystal's structure and ground state.", "The crystal lies 36 meV per atom above another structure of this formula, a measured one (COD 1509160) in space group I-42d."]}, "run_times": {"this_property": ["r²SCAN+rVV10 finite-difference Γ-point phonons with their ground state (4 atoms, 216 k-points): 18 s on 16 vCPUs (AMD EPYC).", "r²SCAN DFPT permittivity and Born charges with their ground state (4 atoms, 216 k-points, further k-points of its own for the field's response): 30 s on 4 vCPUs (AMD EPYC).", "Together these used 6.8 vCPU-minutes."]}}